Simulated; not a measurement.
{"formula": "Zr3RhPt2ZnAl2", "space_group": "Amm2", "property": "relaxed structure and formation energy", "method": {"name": "r²SCAN", "program": "dft", "known_error": "On alloys and other crystals with few anions or none in our tests, it missed measured formation enthalpies by 0.05 eV per atom and volumes by 1.5% on average. Its competing phases and elements may have used any of our builds. Put on one zero, their energies agreed within 0.13 meV per atom in nine of ten, but about one magnetic run in fifty ended in another state."}, "notes": ["A learned potential took the relaxation's first steps, and DFT finished it. No distortion of lower symmetry was looked for, except any that an order of spins or orbitals brings, so the crystal may be unstable against one.", "The values with spin–orbit coupling rest on a further run, with no atom moved. All the others leave it out.", "The hull is built from a list of measured and predicted phases of these elements, in the same method. Most of those were relaxed by a learned potential and then loosely by DFT, which in a few left the potential's cell as it was.", "In our tests the cohesive energies of 22 transition metals missed by 0.4 eV per atom on average, and a compound carries its elements' errors in proportion.", "The states at the Fermi level are averaged over about 0.1 eV.", "A label such as Zr1 counts that element's sites, in the structure's order.", "Our list of phases has no other structure of this formula, so none was compared."], "values": {"formation_energy_eV_per_atom": -0.99, "energy_above_hull_meV_per_atom": 15, "cohesive_energy_eV_per_atom": 5.71, "band_gap_eV": 0.0, "states_at_fermi_level_per_eV_per_atom": 0.59, "unenhanced_sommerfeld_coefficient_mJ_per_K2_per_mol_of_atoms": 1.38, "density_g_per_cm3": 9.37, "volume_Å3_per_atom": 17.45, "magnetic_order": "none", "formation_energy_with_spin_orbit_eV_per_atom": -0.992, "band_gap_with_spin_orbit_eV": 0.0, "states_at_fermi_level_with_spin_orbit_per_eV_per_atom": 0.57, "dimensions_of_bonding": 3, "is_polar": true, "nearest_neighbours_Å": {"Rh–Al": 2.52, "Rh–Zn": 2.63, "Pt–Al": 2.68, "Zr–Pt": 2.8}, "neighbours": {"Zr1": "4 Pt at 2.81 Å, 1 Rh at 2.89 Å, 2 Zn at 2.97 Å, 4 Al at 3.09 Å and 6 Zr (2 at 3.59, 2 at 3.69 and 2 at 3.77 Å)", "Zr2": "4 Pt (2 at 2.80 and 2 at 2.83 Å), 1 Rh at 2.84 Å, 2 Zn at 3.04 Å, 4 Al (2 at 3.06 and 2 at 3.11 Å) and 6 Zr at 3.59 to 3.81 Å", "Rh": "4 Al at 2.52 Å, 2 Zn at 2.63 Å and 3 Zr (2 at 2.84 and 1 at 2.89 Å)", "Pt": "2 Al at 2.68 Å, 1 Zn at 2.71 Å and 6 Zr (2 at 2.80, 2 at 2.81 and 2 at 2.83 Å)", "Zn": "2 Rh at 2.63 Å, 2 Pt at 2.71 Å, 6 Zr (2 at 2.97 and 4 at 3.04 Å) and 2 Al at 3.19 Å", "Al": "2 Rh at 2.52 Å, 2 Pt at 2.68 Å, 1 Al at 3.05 Å, 6 Zr (2 at 3.06, 2 at 3.09 and 2 at 3.11 Å) and 1 Zn at 3.19 Å"}, "shortest_distances_of_other_pairs_Å": {"Rh–Rh": 3.59, "Pt–Pt": 3.59, "Zn–Zn": 3.59}, "lowest_mixture_of_other_formulas": [{"formula": "ZrPtAl", "space_group": "P-62c", "share_of_atoms": 0.667, "formation_energy_eV_per_atom": -1.139, "structure_is_from": "the Materials Project"}, {"formula": "ZrRhZn", "space_group": "Cmcm", "share_of_atoms": 0.333, "formation_energy_eV_per_atom": -0.735, "structure_is_from": "Alexandria"}], "energy_above_that_mixture_meV_per_atom": 15}, "structure": {"cell": {"a": 3.589, "b": 12.202, "c": 7.172}, "sites": [["Zr", "2a", 0, 0, 0], ["Zr", "4d", 0, 0.1977, 0.3887], ["Rh", "2a", 0, 0, 0.5975], ["Pt", "4e", 0.5, 0.17, 0.0868], ["Zn", "2b", 0.5, 0, 0.3295], ["Al", "4e", 0.5, 0.1252, 0.7205]], "relaxed_in": "r²SCAN", "before_relaxation": {"source": "a calculated one from the Open Quantum Materials Database", "space_group": "Amm2", "cell": {"a": 3.564, "b": 12.356, "c": 7.252}, "sites": [["Zr", "2a", 0, 0, 0], ["Zr", "4d", 0, 0.1958, 0.3946], ["Rh", "2a", 0, 0, 0.6026], ["Pt", "4e", 0.5, 0.1701, 0.0907], ["Zn", "2b", 0.5, 0, 0.3303], ["Al", "4e", 0.5, 0.1275, 0.7263]]}}, "notes_on_the_results": {"notes": ["The formation energy is relative to ω-Zr (lower in r²SCAN than its usual form), fcc Rh, fcc Pt, hcp Zn and fcc Al.", "No lower state came from starting with parallel or opposed spins."]}, "run_times": {"relaxation_and_ground_state": ["The learned potential PET-MAD, first guess at the structure, which DFT may not use (9 atoms): 14 s on 4 vCPUs (Intel Xeon).", "r²SCAN single point, 9 runs (9 atoms): from 11 s (224 k-points, light settings) to 29 s (540 k-points) on 4 vCPUs (AMD EPYC), summing to 2.9 min.", "r²SCAN single point, 5 runs (spin-polarised, light settings): from 10 s (9 atoms, 224 k-points) to 22 s (18 atoms, 5×5×5 k-mesh) on 16 vCPUs (AMD EPYC), summing to 84 s.", "r²SCAN relaxation (9 atoms, 256 k-points, 4 steps): 10 s on 16 vCPUs (AMD EPYC).", "r²SCAN single point with band energies (9 atoms, 324 k-points, bands at 246 k-points): 21 s on 16 vCPUs (AMD EPYC).", "r²SCAN single point with density of states (9 atoms, 128 k-points, 1,024-point k-mesh for the density of states): 16 s on 16 vCPUs (AMD EPYC).", "r²SCAN+SOC single point with density of states (9 atoms, 128 k-points, 1,024-point k-mesh for the density of states): 36 s on 16 vCPUs (AMD EPYC).", "Together these used 57 vCPU-minutes."]}}